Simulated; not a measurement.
{"subject": "Diffusion of one Co adatom on one layer of pseudomorphic Pd on Mo(110)", "series": ["Adatoms on one layer of pseudomorphic Pd on Mo(110), in which the adatom changes", "Co adatoms on Mo(110), with a pseudomorphic cap beneath them, in which the cap changes"], "substrate": "The cell has Mo₄₈Pd₁₆ and one adatom, in 10.89 × 10.89 Å at 109°, and is 22.2 Å high. It was cut from the bcc crystal (a = 3.143 Å in r²SCAN+rVV10), with close-packed rows along x, and its lowest 32 atoms are held. The added element's arrangement is a chosen model, begun on the sites that continue the metal's own stacking, and wasn't compared with others, such as mixed, clustered or misfitted ones. The clean slab was relaxed in each semilocal method, also from one random shake, after which it distorted by up to 0.52 Å in r²SCAN+rVV10 (which lowers the cell by 1.13 eV). Each method keeps its own lowest structure, and the others' began from r²SCAN+rVV10's. No other reconstruction was tried, whatever the real face does.", "method": {"r²SCAN+rVV10": "Plane-wave PAW in the DFT code, with a cutoff of 510 eV (the middle of a smooth one), 3 × 3 k-points centred on Γ, Gaussian smearing of 0.15 eV extrapolated to zero, and a dipole correction. Spin is collinear, with a free moment. Each site and saddle is converged to 0.03 eV/Å on DFT's own forces, and each saddle's DFT curvature along its path is negative or nearly zero, unless a doubt says otherwise. Forces had an SCF tolerance of 1e-6 eV an atom, which is looser than the default. Each energy had the default, and the program's search for lower electronic states.", "PBEsol": "Converged in the same way at its own lattice constant (-0.4%), with a cutoff of 420 eV. Its points began at r²SCAN+rVV10's, and it had no search of its own for other sites or paths.", "RPBE": "Converged in the same way at its own lattice constant (+1.0%), with a cutoff of 420 eV. Its points began at r²SCAN+rVV10's, and it had no search of its own for other sites or paths.", "search": "The learned potential PET-OMat-S v1.0.0, corrected to this case's 12 r²SCAN+rVV10 points, proposed the structures. From 9 unlike places it found 1 site and traced 2 paths between sites, and 1 exchange with one surface atom, of which DFT followed the lowest if it came within about 0.6 eV of the hops. Every energy here is DFT's, but which sites a saddle joins, and the stability of each point in other directions, rest on that corrected potential. An exchange that DFT didn't follow can still end far below the adatom's lowest site.", "left_out": "The energies have no zero-point or thermal part, and no spin–orbit coupling. The cell is neutral, and the surface has no defects but those named."}, "known_errors": ["No measurement on a strained, capped, alloyed or partly covered metal was compared. Against 87 measured barriers on flat faces, mostly of metals, r²SCAN+rVV10's median error is 26% (0.08 eV), more often too high than too low, which misses our mark of 20%. Between cases that share an adatom or a substrate and differ by over 0.1 eV, it has the right order in 169 of 186 pairs, with a mean error of 47% of the mean difference. The measurements have errors too, and those of different laboratories sometimes differ severalfold. On the 67 that all three have, the median errors are 25% in r²SCAN+rVV10, 26% in PBEsol and 19% in RPBE.", "Against 26 measured adsorption energies of metal atoms, nearly all on metals, r²SCAN+rVV10's median error is 26% (0.53 eV; always guessing the measured median gives 15%), and it binds too strongly in 21. That misses our mark of 10%.", "A harder search from other starts, begun on another potential, was made for 24 random cases of this sort. It changed none of 31 barriers by over 0.03 eV, and 2 more had a value in only one of the searches. Rearranged structures are only met by chance, and it met one over 0.1 eV below the usual search's lowest in 1 of those cases. In one its lowest site was 1.6 eV (20%) higher.", "In 15 random cases on flat metals, two more layers with a finer k-mesh and more vacuum changed barriers by a mean of 0.01 eV (2% of their mean size) and at most 0.03 eV, and adsorption energies by a mean of 0.04 eV (1% or less of their mean size) and at most 0.14 eV. In 1 case the larger cell gave no barrier. In one more the two cells' lowest sites were unlike structures, 2.8 eV apart.", "In 11 random cases on flat metals, a wider cell changed barriers by a mean of 0.01 eV (3% of their mean size) and at most 0.07 eV, and adsorption energies by a mean of 0.04 eV (1% of their mean size) and at most 0.11 eV. In one more the two cells' lowest sites were unlike structures, 1.1 eV apart."], "meanings": "An adsorption energy is from the clean slab and the free atom, and is negative where the atom binds. A barrier for hopping is the highest saddle on the lowest route that was found from the adatom's lowest site to a copy of it, less that site's energy. A structure counts as rearranged, and not as a site, if an atom of the slab has left its place, or if the adatom lies over 2 Å below where it would touch the slab from above (by covalent radii).", "energies_eV": {"barrier for hopping, in the easiest direction": {"r²SCAN+rVV10": 0.364, "PBEsol": 0.484, "RPBE": 0.304}, "adsorption energy": {"r²SCAN+rVV10": -3.225, "PBEsol": -3.641, "RPBE": -2.463}}, "agreement_between_methods": ["The barrier for hopping spans 0.180 eV among these 3 methods, or 47% of their mean size.", "The adsorption energy spans 1.178 eV among these 3 methods, or 38% of their mean size.", "They agree on the sign of each energy that more than one of them gives."], "rates_per_second": {"about": "At 25, 100, 250 and 400 °C, for crossing one copy of that saddle from the site that its barrier counts from, by transition-state theory with no tunnelling or recrossing. Every method takes r²SCAN+rVV10's prefactors, which treat the adatom alone, on a held slab, as a quantum harmonic oscillator. The prefactors haven't been checked against measurements, and an error of 0.1 eV in a barrier changes a rate 49-fold at 25 °C and 5.6-fold at 400 °C.", "hopping, in the easiest direction": {"prefactor": "2.8e12, 2.8e12, 2.8e12, 2.8e12 (from vibrations of 2.4, 4.3 and 5.1 THz at the site, and 3.3 and 5.6 THz across the saddle)", "r²SCAN+rVV10": "2.0e6, 3.4e7, 8.7e8, 5.3e9", "PBEsol": "1.9e4, 8.1e5, 6.1e7, 6.6e8", "RPBE": "2.0e7, 2.2e8, 3.3e9, 1.5e10", "fastest_over_slowest": "1.1e3, 2.7e2, 54, 22"}}, "routes_in_r²SCAN+rVV10": {"barrier for hopping, in the easiest direction": "Routes of this height span the whole plane. On the corrected potential one of them has 1 move, of 2.7 Å, and advances by (0.9, -2.6) Å."}, "sites_and_saddles_in_r²SCAN+rVV10": {"lowest site": {"place": "a long bridge (the lattice's own site)", "nearest_neighbours_A": "2 Pd at 2.47, 2 Pd at 2.69", "height_over_the_clean_slab's_outermost_atom_A": 1.72, "most_displaced_atom_of_the_slab": "Pd, by 0.19 Å", "adatom's_Bader_charge_e": 0.28, "adatom's_Hirshfeld_moment_muB": 2.29, "cell's_moment_muB": 2.44, "change_in_the_work_function_eV": -0.12, "atoms_around_the_adatom_A": "Co 0.00 0.00 0.00; Pd -1.03 -1.43 -1.73; Pd 1.00 1.44 -1.73; Pd -1.73 1.23 -1.64; Pd 1.69 -1.20 -1.71; Mo -0.41 0.29 -3.80"}, "saddle of the hop": {"energy_over_the_lowest_site_eV": 0.364, "place": "a short bridge", "nearest_neighbours_A": "1 Pd at 2.44, 1 Pd at 2.45", "height_over_the_clean_slab's_outermost_atom_A": 1.97, "most_displaced_atom_of_the_slab": "Pd, by 0.13 Å", "adatom's_Bader_charge_e": 0.25, "adatom's_Hirshfeld_moment_muB": 2.33, "cell's_moment_muB": 2.26, "change_in_the_work_function_eV": -0.23, "adatom's_rough_share_of_the_motion_along_the_path": 0.97, "atoms_around_the_adatom_A": "Co 0.00 0.00 0.00; Pd -1.37 0.00 -2.03; Pd 1.40 -0.09 -2.01; Pd 0.49 2.44 -1.91; Pd -0.36 -2.51 -1.93; Pd -2.21 2.58 -1.97; Pd 2.35 -2.63 -1.95"}}, "clean_surface": {"work_function_eV": {"r²SCAN+rVV10": 4.49, "PBEsol": 4.59, "RPBE": 4.27}, "top_layer's_d_band_centre_from_the_Fermi_level_eV": {"r²SCAN+rVV10": {"Pd": -2.57}}}, "free_atom": {"moment_muB": {"r²SCAN+rVV10": 3.0, "PBEsol": 3.0, "RPBE": 3.0}}, "run_times": ["r²SCAN+rVV10 relaxation of a bulk metal in the DFT code (1 atoms): 9 s on 8 vCPUs (AMD EPYC).", "r²SCAN+rVV10 relaxation of a clean slab (64 atoms): 426 s on 16 vCPUs (AMD EPYC).", "search for sites and paths on the learned potential PET-OMat-S v1.0.0 (65 atoms): 116 s on 8 vCPUs (AMD EPYC).", "r²SCAN+rVV10 single points that steer the search in the DFT code, 4 runs (65 atoms): 675 to 1,125 s each on 16 vCPUs (AMD EPYC, AMD EPYC 9755).", "search for sites and paths on the learned potential PET-OMat-S v1.0.0, corrected to the DFT points so far, 2 runs (65 atoms): 176 to 265 s each on 8 vCPUs (AMD EPYC, Intel Xeon).", "r²SCAN+rVV10 points that settle a minimum, and its search for lower states, in the DFT code (65 atoms): 1,053 s on 16 vCPUs (AMD EPYC).", "r²SCAN+rVV10 points that settle a saddle, and its search for lower states, in the DFT code (65 atoms): 2,354 s on 16 vCPUs (Intel Xeon).", "r²SCAN+rVV10 single point of a clean slab, with the search for lower states, in the DFT code (64 atoms): 467 s on 16 vCPUs (AMD EPYC).", "r²SCAN+rVV10 states of a free atom in the DFT code (1 atoms): 152 s on 8 vCPUs (AMD EPYC).", "r²SCAN+rVV10 single points for the adatom's vibrations in the DFT code, 2 runs (65 atoms): 1,581 to 4,446 s each on 16 vCPUs (AMD EPYC, Intel Xeon).", "PBEsol relaxation of a bulk metal in the DFT code (1 atoms): 7 s on 8 vCPUs (AMD EPYC).", "PBEsol relaxation of a clean slab, 2 runs (64 atoms): 30 to 202 s each on 16 vCPUs (AMD EPYC).", "PBEsol single point of a clean slab, with the search for lower states, in the DFT code (64 atoms): 196 s on 16 vCPUs (AMD EPYC).", "PBEsol states of a free atom in the DFT code (1 atoms): 26 s on 8 vCPUs (AMD EPYC).", "PBEsol points that settle a minimum, and its search for lower states, in the DFT code (65 atoms): 549 s on 16 vCPUs (AMD EPYC 9755).", "PBEsol points that settle a saddle, and its search for lower states, in the DFT code (65 atoms): 1,407 s on 16 vCPUs (Intel Xeon 6975P-C).", "RPBE relaxation of a bulk metal in the DFT code (1 atoms): 7 s on 8 vCPUs (AMD EPYC).", "RPBE relaxation of a clean slab, 2 runs (64 atoms): 27 to 210 s each on 16 vCPUs (AMD EPYC).", "RPBE single point of a clean slab, with the search for lower states, in the DFT code (64 atoms): 279 s on 16 vCPUs (AMD EPYC).", "RPBE states of a free atom in the DFT code (1 atoms): 30 s on 8 vCPUs (AMD EPYC).", "RPBE points that settle a minimum, and its search for lower states, in the DFT code (65 atoms): 2,166 s on 16 vCPUs (Intel Xeon).", "RPBE points that settle a saddle, and its search for lower states, in the DFT code (65 atoms): 1,798 s on 16 vCPUs (Intel Xeon)."]}